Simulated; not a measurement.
{"formula": "YCo4Ge6", "space_group": "I-42m", "property": "orbital make-up of the electronic states", "method": {"name": "r²SCAN, with Löwdin's projections of the states", "program": "our DFT code", "known_error": "In our tests on 61 crystals, our DFT code and VASP agreed within 0.05 eV on a centre and 1 point on a share nine times in ten, but another choice of orbitals often changes a share by 10 to 60% of itself, and typically moves a centre by 0.1 eV, or by 0.3 for an early metal's d and 0.7 for a metal's p."}, "notes": ["Our DFT code projects the states on free atoms' orbitals, made orthogonal by Löwdin's method, and our own script averages over energy, so counts and shares are approximate.", "A shell's centre is the mean energy of the middle 80% of its filled states, over all its element's atoms, and its marks are the means around their 10% and 90% points. Its count includes its share of the bonds, so a formally empty shell has one too.", "Energies are from the Fermi level, and states are counted down to −12 eV, or −17 for Y 4d, Ge 4s and Ge 4p. A shell may have gaps between its marks, so its centre is a mean and needn't be a level. Weight in a distant band can pull a mark far out, and the centre too.", "Densities of states are of both spins, and are converged to about 5%, except beside narrow peaks and in dips. Those at the Fermi level are averaged over about 0.1 eV, so beside a steep edge they take in its tail.", "The rest of the states lies in shells that aren't named, such as most elements' outer s, or in no orbital, as between the atoms. Most metals' empty p shells aren't projected on, so their neighbours' counts and shares take in part of that weight.", "The d shell of Y is wide enough to take in part of the neighbours' states, so its weight in the filled states and at the Fermi level can be too high.", "The remaining notes are on the crystal's structure and ground state.", "r²SCAN puts the magnetic metals Cr, Fe and Co too low in energy beside many of their compounds, so one that has been made can seem unstable, most of all where that element is among its competing phases."], "values": {"filled_shells": {"Y 4d": {"electrons_per_atom": 2.2, "centre_eV": -3.76, "lower_mark_eV": -9.6, "upper_mark_eV": -1.2}, "Co 3d": {"electrons_per_atom": 8.0, "centre_eV": -2.29, "lower_mark_eV": -4.3, "upper_mark_eV": -1.1}, "Ge 4s": {"electrons_per_atom": 1.4, "centre_eV": -9.3, "lower_mark_eV": -11.9, "upper_mark_eV": -4.5}, "Ge 4p": {"electrons_per_atom": 2.7, "centre_eV": -4.11, "lower_mark_eV": -8.5, "upper_mark_eV": -1.6}}, "states_at_the_fermi_level_per_eV_per_atom": 0.4, "mean_states_per_eV_per_atom_in_ranges_from_the_fermi_level": {"−1.5 to 0 eV": 0.45, "−0.3 to 0 eV": 0.33, "0 to 0.3 eV": 0.58, "0 to 1.5 eV": 0.53}, "shares_at_the_fermi_level_percent": {"Co 3d": 60, "Ge 4p": 28, "Y 4d": 6, "Ge 4s": 3, "the rest": 2}, "states_at_the_fermi_level_per_eV_per_atom_of_its_element": {"Y 4d": 0.28, "Co 3d": 0.67, "Ge 4s": 0.025, "Ge 4p": 0.2}}, "structure": {"cell": {"a": 6.238, "c": 8.497}, "sites": [["Y", "2a", 0, 0, 0], ["Co", "8i", 0.1747, 0.1747, 0.4142], ["Ge", "4c", 0, 0.5, 0], ["Ge", "8i", 0.1777, 0.1777, 0.6959]], "relaxed_in": "r²SCAN", "starting_structure": "a calculated one from the Alexandria database"}, "ground_state": {"method": "r²SCAN", "program": "our DFT code", "energy_above_hull_meV_per_atom": 18, "magnetic_order": "none"}, "notes_on_the_results": {"notes": ["Within 1.5 eV of the Fermi level the density of states, per eV and atom and averaged over about 0.1 eV, is highest (1.73) at the lower end of that range. Within 1.5 eV of the Fermi level it is lowest (0.037) at −0.95 eV."]}, "run_times": {"this_property": ["Our DFT code, r²SCAN single point with density of states (11 atoms, 8×8×8 k-mesh, 15×15×15 k-mesh for the density of states): 57 s on 16 vCPUs (AMD EPYC)."]}}